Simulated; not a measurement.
{"material": "amorphous Sc₀.₆Y₀.₄O₀.₉₁N₀.₃₉ on GaN", "family": "amorphous insulators on GaN and silicon carbide", "design": {"channel": "GaN", "host": "Sc", "guest": "Y", "share": 0.4, "nitrogen": 0.3}, "what": "band alignment of amorphous Sc₀.₆Y₀.₄O₀.₉₁N₀.₃₉ on GaN(0001)", "method": "The line-up is the mean of 10 stacks in r²SCAN, and the insulator's edges are the median of 6 vibrating cells in dielectric-dependent PBE0. All were quenched with the learned potential PET-MAD. The channel's edges are HSE06's, with spin–orbit coupling. The code is our DFT code, but for the channel's lattice and spin–orbit shift and the permittivity, which are VASP's. The interfaces are abrupt, with no interlayer. A stack has a gap if r²SCAN gives it over 0.3 eV at its one k-point. The others are averaged in, and the barriers are unsound if they are the majority. The optical permittivity is from r²SCAN in VASP.", "check_against_measurements": {"summary": "Barriers for holes were compared with 18 photoemission values from three groups, mostly of simple oxides on GaN. A change of insulator within one group's values was 0.63 eV off, against 1.03 eV for predicting no change, but among the metal oxides alone it was hardly better than predicting no change. Barriers for electrons failed the same check (1.6 eV off, no better than no change), and oxynitrides, the interface's own dipole and the other properties are unchecked.", "properties": {"barrier for holes": {"bar": "missed, with an error in a change of 0.63 eV, where 0.5 was allowed and predicting no change gives 1.03", "least_change_taken_as_resolved": "0.65 eV"}}, "failed": {"barrier for electrons": "an error in a change of 1.63 eV, against a bar of 0.50 and 1.60 for predicting no change"}}, "known_limit": "Against 12 measured cases on GaN and SiC, ten of this method's conduction edges were within about 0.8 eV, as often high as low. MgO's was about 3 eV too low, and that of an oxide of Al and Ti 1.5 eV too high. So a change in the barrier for electrons between insulators was no better than predicting none.", "caveats": ["By our own rule, a cell is partly crystallised if its cations' strongest Bragg peak is over half a perfect crystal's. Glassy ones have 0.15 to 0.4 of it, and some lie between.", "The hybrid's gaps of these glasses can miss those of real films by about 2 eV either way. Silica's is 9.9 eV against a measured 8.9 (Afanas'ev and Stesmans, 2000), and MgO's barriers on GaN are 2.3 eV for holes and 0.1 for electrons, against a measured 1.2 and 2.8 (Supardan and colleagues, 2019)."], "percent_of_stacks_with_a_gap": 100.0, "channel_gap_ev": 3.154, "values": {"electron_barrier_ev": 1.235, "hole_barrier_ev": -0.377, "insulator_gap_ev": 4.013, "density_g_cm3": 4.204, "optical_permittivity": 4.769}, "standard_errors_of_sampling": {"electron_barrier_ev": 0.165, "hole_barrier_ev": 0.159, "insulator_gap_ev": 0.072, "density_g_cm3": 0.043, "optical_permittivity": 0.065}, "partly_crystallised_but_counted_with_the_rest": {"stacks": "0 of 10", "cells_of_the_glass": "0 of 6"}, "definitions": "The barrier for holes is the channel's valence edge less the insulator's, and that for electrons is the insulator's conduction edge less the channel's. By our own rule, the glass's valence edge passes over one filled level for every 20 anions, which in oxides usually puts it 0.2 to 0.7 eV under the highest, and with nitrogen can put it further. Its conduction edge passes over up to as many empty levels that are spread over fewer than ten atoms.", "run_times": ["r²SCAN and HSE06 on the channel's crystal in our DFT code (4 atoms): 11 s on 16 vCPUs (Intel Xeon).", "melt, quench and vibrations of the glass with PET-MAD, 6 runs (104 atoms): 1,626 to 2,167 s each on 4 vCPUs (AMD EPYC).", "r²SCAN relaxation of the glass in our DFT code, 6 runs (104 atoms): 159 to 746 s each on 16 vCPUs (Intel Xeon).", "levels of the glass in our DFT code, once with HSE06 and twice with dielectric-dependent PBE0, 6 runs (104 atoms): 358 to 598 s each on 16 vCPUs (Intel Xeon).", "melt and quench of the insulator on the channel with PET-MAD, 10 runs (291 atoms): 619 to 1,644 s each on 16 vCPUs (AMD EPYC, Intel Xeon).", "r²SCAN relaxation of the stack in our DFT code, 10 runs (381 atoms): 455 to 1,761 s each on 16 vCPUs (Intel Xeon)."]}